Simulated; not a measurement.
{"formula": "PbGaBrCl4", "space_group": "C2/m", "property": "relaxed structure and formation energy", "method": {"name": "r²SCAN+rVV10", "program": "dft", "known_error": "On layered crystals in our tests, it missed measured formation enthalpies by 0.08 eV per atom and volumes by 1.9% on average. Its competing phases and elements may have used any of our builds. Put on one zero, their energies agreed within 0.13 meV per atom in nine of ten, but about one magnetic run in fifty ended in another state."}, "notes": ["A learned potential took the relaxation's first steps, and DFT finished it. No distortion of lower symmetry was looked for, except any that an order of spins or orbitals brings, so the crystal may be unstable against one.", "The values with spin–orbit coupling rest on a further run, with no atom moved. All the others leave it out. In our tests on four compounds of Pb, formation energies lay 0.12 eV per atom below measured enthalpies on average without the coupling, and 0.03 below with it.", "The hull is built from a list of measured and predicted phases of these elements, in the same method. Most of those were relaxed by a learned potential and then loosely by DFT, which in a few left the potential's cell as it was.", "Without spin–orbit coupling, which lowers free atoms of Tl, Pb, Bi and Po, the cohesive energy is too high.", "A label such as Cl1 counts that element's sites, in the structure's order.", "The formation energy is relative to fcc Pb, α-Ga, solid Br₂ and Cl₂ molecules.", "Our list of phases has no other structure of this formula, so none was compared.", "Without spin–orbit coupling, the gap in r²SCAN+rVV10 of a halide of Tl or Pb is typically about 10% too narrow.", "With spin–orbit coupling a gap in r²SCAN+rVV10 is usually too narrow, so it needn't be nearer the real one than the gap without."], "structure": {"cell": {"a": 11.52, "b": 9.194, "c": 9.511, "beta": 112.37}, "sites": [["Pb", "4i", 0.0629, 0, 0.2388], ["Ga", "4i", 0.3556, 0, 0.6519], ["Br", "4i", 0.1734, 0, 0.0205], ["Cl", "4i", 0.1583, 0, 0.6242], ["Cl", "4i", 0.3439, 0, 0.4173], ["Cl", "8j", 0.0372, 0.3165, 0.2144]], "relaxed_in": "r²SCAN+rVV10", "before_relaxation": {"source": "a calculated one from the Alexandria database", "space_group": "C2/m", "cell": {"a": 12.354, "b": 9.358, "c": 10.025, "beta": 115.65}, "sites": [["Pb", "4i", 0.0705, 0, 0.2335], ["Ga", "4i", 0.3498, 0, 0.6523], ["Br", "4i", 0.1644, 0, 0.023], ["Cl", "4i", 0.1631, 0, 0.6216], ["Cl", "4i", 0.3399, 0, 0.4269], ["Cl", "8j", 0.0424, 0.3167, 0.2174]]}}, "values": {"formation_energy_eV_per_atom": -1.299, "energy_above_hull_meV_per_atom": 43, "cohesive_energy_eV_per_atom": 3.14, "band_gap_eV": 3.84, "gap_is_direct": false, "least_direct_gap_eV": 3.88, "density_g_per_cm3": 3.55, "volume_Å3_per_atom": 33.27, "magnetic_order": "none", "formation_energy_with_spin_orbit_eV_per_atom": -1.259, "band_gap_with_spin_orbit_eV": 3.41, "least_direct_gap_with_spin_orbit_eV": 3.45, "dimensions_of_bonding": 2, "is_polar": false, "nearest_neighbours_Å": {"Ga–Cl": 2.18, "Pb–Br": 2.82}, "neighbours": {"Pb": "2 Br at 2.82 and 2.90 Å and 4 Cl (2 at 2.93, 1 at 3.03 and 1 at 3.27 Å) [1 more Cl at 3.40 Å]", "Ga": "4 Cl (1 at 2.18 and 3 at 2.19 Å) [GaCl₄ tetrahedron, angles 101 to 114°]", "Br": "2 Pb at 2.82 and 2.90 Å (95° apart)", "Cl1": "1 Ga at 2.19 Å and 1 Pb at 3.27 Å (Ga–Cl–Pb 152°)", "Cl2": "1 Ga at 2.18 Å and 1 Pb at 3.03 Å (Ga–Cl–Pb 102°)", "Cl3": "1 Ga at 2.19 Å and 1 Pb at 2.93 Å (Ga–Cl–Pb 135°)"}, "lowest_mixture_of_other_formulas": [{"formula": "PbGa2Cl8", "space_group": "Pc", "share_of_atoms": 0.688, "formation_energy_eV_per_atom": -1.415, "structure_is_by_analogy": true}, {"formula": "PbBrCl", "space_group": "Pnma", "share_of_atoms": 0.214, "formation_energy_eV_per_atom": -1.278, "structure_is_from": "the Materials Project"}, {"formula": "PbGa2Br8", "space_group": "C2/c", "share_of_atoms": 0.098, "formation_energy_eV_per_atom": -0.97, "structure_is_from": "Alexandria"}], "energy_above_that_mixture_meV_per_atom": 43}, "notes_on_the_results": {"notes": ["Through its 2 Br and 4 Cl, Pb shares an edge with 1 Pb, and corners with 4 Ga. Through its 4 Cl, Ga shares corners with 4 Pb.", "The strongest bonds, judged by their lengths, form layers, and the shortest contact between those is Pb–Cl at 3.27 Å.", "No moments survive from a start with parallel spins.", "The band gap is indirect, from the zone-boundary point k = (0.5, 0.5, −0.5) to a point near k = (0.01, 0.52, 0.5). At their nearest, the two edges' k-points lie 0.29 Å⁻¹ apart. The least direct gap lies at a point near k = (0.01, 0.52, 0.5). Here k is in the reciprocal axes of the conventional cell."]}, "run_times": {"relaxation_and_ground_state": ["The learned potential PET-MAD, first guess at the structure, which DFT may not use (14 atoms): 12 s on 4 vCPUs (Intel Xeon).", "r²SCAN+rVV10 single point, 2 runs (14 atoms): 7 s (16 k-points) and 14 s (18 k-points, spin-polarised) on 4 vCPUs (Intel Xeon).", "r²SCAN+rVV10 relaxation, 2 runs (14 atoms): 14 s (100 k-points, 2 steps) and 23 s (18 k-points, 11 steps) on 16 vCPUs (Intel Xeon).", "r²SCAN+rVV10 single point with band energies, 3 runs (14 atoms, 18 k-points): from 9 s (bands at 75 k-points) to 14 s (bands at 74 k-points) on 16 vCPUs (Intel Xeon), summing to 35 s.", "r²SCAN+rVV10+SOC single point with band energies, 2 runs (14 atoms, 16 k-points): 12 s (bands at 13 k-points) and 14 s (with a search for the band edges over many further k-points) on 16 vCPUs (Intel Xeon).", "Together these used 28 vCPU-minutes."]}}